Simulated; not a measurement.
{"formula": "GdB6", "space_group": "Pm-3m", "property": "electric field gradients and quadrupole couplings", "method": {"name": "r²SCAN", "program": "dft", "known_error": "In our tests on 74 crystals, none a known magnet or with a U, 83 quadrupole couplings lay typically 10% from the measured ones, but small ones can be far off, and in four salts with nearly degenerate d orbitals Fe's Mössbauer splittings were mostly 1.6 to 3 times too large."}, "notes": ["The gradients are for atoms at rest. Vzz is the tensor's principal value of largest size. A coupling is the size of eQVzz/h, for the isotope's tabulated quadrupole moment Q (Stone, IAEA, INDC(NDS)-0833, 2021).", "Spin–orbit coupling is left out, which can move the gradients at and beside Gd. In our tests it moved some heavy elements' by next to nothing, and Bi's in Bi₂Se₃ by over half.", "The gradients are those of the magnetic state, whose order, uneven filling of the orbitals or slight distortion can give a site a gradient or an asymmetry that the structure's symmetry forbids. Where it makes a site's atoms differ, the largest is given. An NQR line leaves out the hyperfine field of that order, which would split it.", "The remaining notes are on the crystal's structure and ground state.", "r²SCAN can choose the wrong magnetic order in a metal."], "caution": "Some of these results are doubtful; see the notes after them.", "values": {"sites": {"Gd": {"Vzz_1e21_V_per_m2": null}, "B": {"Vzz_1e21_V_per_m2": -1.16, "asymmetry": 0.0, "Vzz_axis": "along ⟨100⟩ (towards a neighbouring B)", "isotope": "11B", "quadrupole_coupling_size_MHz": 1.14, "highest_NQR_line_MHz": 0.57}}}, "structure": {"cell": {"a": 4.1}, "sites": [["Gd", "1a", 0, 0, 0], ["B", "6f", 0.1991, 0.5, 0.5]], "relaxed_in": "r²SCAN", "starting_structure": "a measured one from the Crystallography Open Database"}, "ground_state": {"method": "r²SCAN", "program": "dft", "energy_above_hull_meV_per_atom": 0, "magnetic_order": "antiferromagnetic"}, "notes_on_the_results": {"notes": ["In 10²¹ V/m², Vzz comes out as +0.24 (asymmetry 0.00) at Gd. That isn't given as a value, since it changes much with the k-points.", "Among the atoms of B, Vzz lies along 3 different directions.", "By Löwdin's projections, B's p orbital along the axis of Vzz holds 0.93 electrons, and the two across it 0.79 each on average. These counts move charge from anions to cations, so they compare only between sites with like neighbours, and to about 0.03 electron. In our tests an imbalance of under 0.2 electron followed the gradient poorly."]}, "run_times": {"this_property": ["r²SCAN single point with electric field gradients, 2 runs (14 atoms, spin-polarised): 22 s (648 k-points) and 39 s (1,408 k-points) on 16 vCPUs (AMD EPYC).", "r²SCAN single point (14 atoms, 686 k-points, spin-polarised): 20 s on 16 vCPUs (AMD EPYC).", "Together these used 22 vCPU-minutes."]}}